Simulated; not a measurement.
{"material": "ZrO2 with Sn on 18.8% of the cation sites, stress-free", "series": ["ZrO2 with 6 X on cation sites, in a cell of 32 formula units, stress-free: the element X changes", "Fluorite oxides with 6 Sn on cation sites, in a cell of 32 formula units, stress-free: the host changes", "ZrO2 with n Sn on cation sites, in a cell of 32 formula units, stress-free: the number n changes"], "method": "Plane-wave PAW DFT in our DFT code, with static nuclei, in a neutral periodic cell of 32 formula units, Zr26Sn6O64. Structures were searched with the learned potential PET-MAD, which also proposed the steps, and relaxed on r²SCAN+rVV10's forces at the k-point (¼, ¼, ¼). Values in r²SCAN, PBEsol and LDA are each relaxed again in that functional, on its own lattice, and HSE06's are single points on the r²SCAN+rVV10 structures. Energies, gaps and charges are taken on four k-points that include Γ, after a search for lower electronic states, which also tries spin in the main method, and in the others if the gap is narrow. A gap is between the last filled and the first empty level there, a defect's included. The smooth cutoff is centred at 570 eV, or 510 eV in HSE06. The cell's edges are free and its angles held. The polar phase's long axis is a, its polar and spacer layers alternate along b, and its polar axis is c. Space groups are those of the pure oxides. The starting state was tested for a plateau by relaxing its atoms further, towards 0.001 eV/Å, and then its cell if they moved, and any fall of over 0.5 meV per formula unit was kept. The reversed states and any minimum on a route weren't tested so. The cations are in one fixed quasi-random arrangement. Coordinations are Hoppe's effective ones, with their weighted bond lengths. The dopants' and vacancies' sites aren't searched again in the reversed state, so it can differ in energy. Uniform reversal is a climbing elastic band on which the rows of anions along c are held in step, as is the ions' net shift along a and b. The atoms are otherwise free. A barrier is its top over the starting state. That top wasn't tested for a second unstable direction, so a lower way may lie beside it. The polarisation is half the charge that a reversal moves along c, by Berry phases. Those phases, and the images' and the reversed state's energies, are at (¼, ¼, ¼). The steepest slope is the field along c at which the band's own path would run downhill throughout. Nothing is relaxed in a field, so it only estimates the intrinsic coercive field. Real films switch by nuclei and moving walls, at lower fields. The free path holds no atoms, and its barrier depends on the cell's size. It was searched with PET-MAD, on which its way between the saddles rests. The other methods have only the saddle that is highest in the main one.", "known_errors": ["The checks against measurements give mean differences, for r²SCAN+rVV10 unless another method is named. Our marks were set beforehand. A value's is in brackets, and changes between compositions or stresses have to be within 50% of their size, with 80% going the right way.", "The polarisation by the tetragonal route, against spontaneous ones inferred from Y-doped HfO2 films: 12% off on 3 values (mark 20%). This met our marks.", "That polarisation, against √3 times the remanent one of (111) HfO2 films with Ce, Y or Zr: 2.1 times as large on 5 values (mark 20%); the changes are 46% off; 2 of 2 go the right way. This missed our marks. A remanent value counts only the part of a film that is polar and switches.", "The steepest slope of a uniform reversal's energy against its polarisation, on the route where it's least, against the coercive fields along c of (111) HfO2 films with Ce, Y or Zr: 7.7 times as large on 5 values (mark 50%). This missed our marks. Films switch by nuclei and moving walls.", "Barriers have no measured values. Other dopants weren't checked, nor the effects of vacancies or strain.", "VASP's r²SCAN+rVV10 differs by 4% on 22 barriers (of 74 meV per formula unit on average).", "In undoped crystals, on 24 barriers (of 106 meV per formula unit on average), the differences from the RPA are 5% for r²SCAN+rVV10, 7% for r²SCAN, 5% for PBEsol, 9% for LDA and 12% for HSE06.", "The free path is searched twice, the second time harder, and the lower sound one is kept. ", "Our DFT code warns that the Berry phases' mesh is coarse, but 2×2×4 k-points changed 15 polarisations by 0.3% at most.", "Another quasi-random arrangement of the dopants changed 48 uniform barriers by 11% on average, and 37 meV per formula unit at most."], "starting_state": {"r²SCAN+rVV10": {"a_b_c_A": [5.304, 5.045, 5.091], "volume_per_cation_site_A3": 34.06, "by_element": {"Sn": {"coordination": 6.1, "bond_A": 2.097, "bader_charge_e": 2.59}, "Zr": {"coordination": 6.6, "bond_A": 2.142, "bader_charge_e": 2.69}, "O": {"coordination": 3.3, "bond_A": 2.133, "bader_charge_e": -1.34}}, "mean_anion_shifts_from_fluorite_A": {"tetragonal_along_a": 0.38, "polar_along_c": 0.246, "antipolar_along_c": 0.277}}, "gap_eV": {"r²SCAN+rVV10": 4.08, "HSE06": 5.14}}, "uniform_reversal": {"by the tetragonal structure": {"motion": "The threefold oxygens go back through their fluorite sites, and the same layers end polar.", "barrier_meV_per_formula_unit": {"r²SCAN+rVV10": 35.6, "r²SCAN": 36.9, "PBEsol": 32.4, "LDA": 30.3, "HSE06": 35.7}, "polarisation_uC_per_cm2": {"r²SCAN+rVV10": 44.7, "r²SCAN": 38.6, "PBEsol": 46.2, "LDA": 50.9}, "steepest_slope_as_a_field_there_and_back_MV_per_cm": {"r²SCAN+rVV10": [11.2, 8.2], "r²SCAN": [11.3, 12.2], "PBEsol": [10.0, 8.3], "LDA": [9.6, 8.8]}, "reversed_state's_energy_meV_per_formula_unit": {"r²SCAN+rVV10": 1.5, "r²SCAN": 1.6, "PBEsol": 1.6, "LDA": 1.3}, "r²SCAN+rVV10": {"tetragonal_minimum": "yes", "anions'_mean_travel_against_the_cations_A": 0.495, "effective_charge_of_an_anion_over_that_travel_e": -1.92, "images": {"charge_switched_uC_per_cm2": [0.0, 8.0, 16.8, 29.3, 31.8, 36.7, 43.9, 53.7, 62.7, 68.8, 75.1, 81.7, 89.4], "energy_meV_per_formula_unit": [0.0, 8.5, 27.9, 35.7, 33.5, 26.7, 20.7, 25.0, 29.7, 26.1, 16.0, 5.8, 1.5], "largest_force_left_eV_per_A": 0.04}}, "top": {"r²SCAN+rVV10": {"a_b_c_A": [5.272, 5.082, 5.085], "volume_per_cation_site_A3": 34.06, "by_element": {"Sn": {"coordination": 5.5, "bond_A": 2.066, "bader_charge_e": 2.58}, "Zr": {"coordination": 6.2, "bond_A": 2.136, "bader_charge_e": 2.69}, "O": {"coordination": 3.1, "bond_A": 2.124, "bader_charge_e": -1.34}}, "mean_anion_shifts_from_fluorite_A": {"tetragonal_along_a": 0.325, "polar_along_c": 0.078, "antipolar_along_c": 0.089}}, "gap_eV": {"r²SCAN+rVV10": 4.26, "HSE06": 5.33}}}, "with the layers changing roles": {"motion": "The spacer layers turn polar as the polar ones turn into spacers. Halfway is the Pbcn structure, or the tetragonal one where the antipolar shift vanishes.", "barrier_meV_per_formula_unit": {"r²SCAN+rVV10": 35.3, "r²SCAN": 14.4}, "HSE06_along_the_band": {"about": "The r²SCAN+rVV10 top is image 4, where the start is 0. HSE06 was run on each inner image whose r²SCAN+rVV10 energy over the start is positive and exceeds 80% of HSE06's at that top, and its highest counts as its top. Its own path wasn't relaxed.", "energy_by_image_meV_per_formula_unit": {"1": -3.8, "2": -1.0, "3": -1.6, "4": -9.6, "5": -20.6, "6": -28.0, "7": -22.2, "8": -12.5, "9": -4.7, "10": -5.5, "11": -10.9}}, "polarisation_uC_per_cm2": {"r²SCAN+rVV10": 43.0, "r²SCAN": 37.9, "PBEsol": 44.6, "LDA": 50.0}, "steepest_slope_as_a_field_there_and_back_MV_per_cm": {"r²SCAN+rVV10": [7.3, 8.5], "r²SCAN": [5.9, 6.3], "PBEsol": [7.9, 8.8]}, "reversed_state's_energy_meV_per_formula_unit": {"r²SCAN+rVV10": -4.8, "r²SCAN": -6.4, "PBEsol": -3.4, "LDA": -1.9}, "no_field": "In LDA the band takes another way, or is too irregular for one.", "antipolar_shift_near_halfway_A": {"r²SCAN+rVV10": 0.36, "r²SCAN": 0.37, "PBEsol": 0.36, "LDA": 0.04}, "r²SCAN+rVV10": {"anions'_mean_travel_against_the_cations_A": 0.478, "effective_charge_of_an_anion_over_that_travel_e": -1.91, "images": {"charge_switched_uC_per_cm2": [0.0, 9.2, 19.1, 28.2, 35.7, 41.1, 44.4, 46.4, 51.3, 58.6, 66.9, 76.6, 85.9], "energy_meV_per_formula_unit": [0.0, 5.7, 19.9, 31.8, 35.3, 33.6, 32.7, 33.2, 34.7, 31.2, 18.5, 2.2, -4.8], "largest_force_left_eV_per_A": 0.03}}, "top": {"r²SCAN+rVV10": {"a_b_c_A": [5.561, 5.013, 5.159], "volume_per_cation_site_A3": 35.95, "by_element": {"Sn": {"coordination": 5.9, "bond_A": 2.066, "bader_charge_e": 2.61}, "Zr": {"coordination": 5.7, "bond_A": 2.097, "bader_charge_e": 2.7}, "O": {"coordination": 2.9, "bond_A": 2.091, "bader_charge_e": -1.34}}, "mean_anion_shifts_from_fluorite_A": {"tetragonal_along_a": 0.499, "polar_along_c": 0.053, "antipolar_along_c": 0.317}}, "gap_eV": {"r²SCAN+rVV10": 4.51, "HSE06": 5.59}}}, "across the cation planes": {"motion": "The threefold oxygens go on through a plane of cations, by the Pbcm structure. That moves charge the opposite way to the other two routes.", "barrier_meV_per_formula_unit": {"r²SCAN+rVV10": 131.5, "r²SCAN": 149.7, "PBEsol": 134.7, "LDA": 127.1, "HSE06": 170.6}, "polarisation_uC_per_cm2": {"r²SCAN+rVV10": 75.0, "r²SCAN": 79.9, "PBEsol": 73.9, "LDA": 71.4}, "steepest_slope_as_a_field_there_and_back_MV_per_cm": {"r²SCAN+rVV10": [12.9, 13.0], "r²SCAN": [13.8, 13.7], "PBEsol": [13.4, 13.4], "LDA": [13.6, 13.7]}, "reversed_state's_energy_meV_per_formula_unit": {"r²SCAN+rVV10": 1.5, "r²SCAN": 1.6, "PBEsol": 1.6, "LDA": 1.3}, "r²SCAN+rVV10": {"anions'_mean_travel_against_the_cations_A": 0.778, "effective_charge_of_an_anion_over_that_travel_e": -2.05, "images": {"charge_switched_uC_per_cm2": [0.0, 9.5, 20.9, 36.8, 55.2, 75.1, 94.8, 113.4, 129.4, 140.8, 150.1], "energy_meV_per_formula_unit": [0.0, 6.7, 30.5, 74.0, 114.6, 131.5, 115.0, 75.2, 31.3, 7.8, 1.5], "largest_force_left_eV_per_A": 0.04}}, "top": {"r²SCAN+rVV10": {"a_b_c_A": [5.278, 5.0, 4.997], "volume_per_cation_site_A3": 32.97, "by_element": {"Sn": {"coordination": 5.9, "bond_A": 2.082, "bader_charge_e": 2.58}, "Zr": {"coordination": 6.3, "bond_A": 2.136, "bader_charge_e": 2.68}, "O": {"coordination": 3.1, "bond_A": 2.112, "bader_charge_e": -1.33}}, "mean_anion_shifts_from_fluorite_A": {"tetragonal_along_a": 0.37, "polar_along_c": 0.623, "antipolar_along_c": 0.623}}, "gap_eV": {"r²SCAN+rVV10": 3.91, "HSE06": 4.9}}}}, "easiest_uniform_route": {"r²SCAN+rVV10": "with the layers changing roles or by the tetragonal structure (within 2 meV)", "r²SCAN": "with the layers changing roles", "PBEsol": "by the tetragonal structure"}, "lowest_free_path_found": {"search": "PET-MAD relaxed 14 paths, towards 3 reversed states. The one that was kept, by its r²SCAN+rVV10 top, began as the route by the tetragonal structure, taken as a moving front. It has 3 high summits in PET-MAD, of which r²SCAN+rVV10 refined 1.", "barrier_meV_per_formula_unit": {"r²SCAN+rVV10": 26.8, "PBEsol": 26.5, "LDA": 26.1, "HSE06": 23.1}, "r²SCAN+rVV10": {"barrier_eV_per_cell": 0.86, "barrier_over_the_lowest_uniform_one": 0.76, "rows_of_oxygen_at_the_top": {"under a fifth of the way": 0, "on their way": 8, "over four fifths of the way": 0}}, "top": {"r²SCAN+rVV10": {"a_b_c_A": [5.297, 5.076, 5.093], "volume_per_cation_site_A3": 34.24, "by_element": {"Sn": {"coordination": 5.5, "bond_A": 2.059, "bader_charge_e": 2.59}, "Zr": {"coordination": 6.1, "bond_A": 2.131, "bader_charge_e": 2.69}, "O": {"coordination": 3.0, "bond_A": 2.118, "bader_charge_e": -1.34}}, "mean_anion_shifts_from_fluorite_A": {"tetragonal_along_a": 0.342, "polar_along_c": -0.068, "antipolar_along_c": -0.124}}, "gap_eV": {"r²SCAN+rVV10": 4.33, "HSE06": 5.39}}}, "changes": {"from": "ZrO2, stress-free", "the barrier to uniform reversal by the tetragonal structure, in meV per formula unit": {"r²SCAN+rVV10": -6.6, "r²SCAN": -3.9, "PBEsol": -9.1, "LDA": -8.7, "HSE06": -5.4, "methods_agree_on_the_sign": "yes"}, "the barrier to uniform reversal with the layers changing roles, in meV per formula unit": {"methods_agree_on_the_sign": "yes among these, but there is no value in LDA", "note": "The other case's record lists a doubt on this."}, "the barrier to uniform reversal across the cation planes, in meV per formula unit": {"r²SCAN+rVV10": 2.4, "r²SCAN": 7.3, "PBEsol": -0.1, "LDA": -3.6, "HSE06": 6.8, "methods_agree_on_the_sign": "no"}, "the barrier on the lowest free path found, in meV per formula unit": {"r²SCAN+rVV10": -15.4, "PBEsol": -15.1, "LDA": -12.2, "HSE06": -17.8, "methods_agree_on_the_sign": "yes"}, "the polarisation that reverses by the tetragonal structure, in μC/cm²": {"r²SCAN+rVV10": -9.0, "r²SCAN": -13.1, "PBEsol": -8.3, "LDA": -5.5, "methods_agree_on_the_sign": "yes"}, "the polarisation that reverses across the cation planes, in μC/cm²": {"r²SCAN+rVV10": 8.5, "r²SCAN": 12.1, "PBEsol": 7.7, "LDA": 5.3, "methods_agree_on_the_sign": "yes"}}, "r²SCAN+rVV10_structure_at_the_top_with_the_layers_changing_roles": {"cell_A": [[11.121, 0.0, 0.0], [0.0, 10.026, 0.0], [0.0, 0.0, 10.318]], "fractional_positions": {"Sn": "0.0344 0.0018 0.0149; 0.2164 0.5014 0.2654; 0.4702 0.2574 0.2706; 0.5359 0.4996 0.5184; 0.4699 0.7471 0.7593; 0.7182 0.4979 0.2663", "Zr": "0.0210 0.0030 0.5095; 0.9784 0.2474 0.2624; 0.9752 0.2455 0.7624; 0.0257 0.5047 0.0087; 0.0176 0.5014 0.5148; 0.9758 0.7480 0.2610; 0.9776 0.7555 0.7640; 0.2316 0.0023 0.2649; 0.2302 0.0032 0.7588; 0.2762 0.2542 0.0158; 0.2703 0.2498 0.5162; 0.2260 0.5027 0.7597; 0.2761 0.7482 0.0100; 0.2708 0.7430 0.5058; 0.5208 0.0028 0.0146; 0.5214 0.0020 0.5108; 0.4750 0.2454 0.7622; 0.5267 0.5043 0.0081; 0.4766 0.7474 0.2611; 0.7253 0.0033 0.2599; 0.7244 0.0007 0.7652; 0.7749 0.2510 0.0145; 0.7741 0.2419 0.5129; 0.7328 0.5035 0.7640; 0.7745 0.7514 0.0139; 0.7728 0.7491 0.5105", "O": "0.1683 0.1207 0.1141; 0.0909 0.1243 0.3657; 0.1585 0.1257 0.6176; 0.0818 0.1186 0.8635; 0.0786 0.3906 0.1716; 0.1747 0.3921 0.4248; 0.0746 0.3911 0.6727; 0.1758 0.3922 0.9216; 0.1721 0.6189 0.1125; 0.0854 0.6210 0.3645; 0.1633 0.6206 0.6117; 0.0899 0.6269 0.8639; 0.0775 0.8910 0.1734; 0.1727 0.8904 0.4201; 0.0771 0.8923 0.6685; 0.1744 0.8913 0.9202; 0.4206 0.1396 0.1166; 0.3390 0.1342 0.3648; 0.4057 0.1189 0.6187; 0.3324 0.1302 0.8684; 0.3277 0.3672 0.1810; 0.4287 0.3614 0.4359; 0.3233 0.3551 0.6775; 0.4266 0.3592 0.9256; 0.4237 0.6385 0.1035; 0.3303 0.6318 0.3504; 0.4181 0.6260 0.6055; 0.3398 0.6279 0.8586; 0.3301 0.8667 0.1649; 0.4191 0.8621 0.4186; 0.3233 0.8516 0.6714; 0.4245 0.8625 0.9163; 0.6700 0.1167 0.1075; 0.5863 0.1276 0.3614; 0.6584 0.1205 0.6148; 0.5809 0.1191 0.8634; 0.5780 0.3879 0.1752; 0.6777 0.3902 0.4280; 0.5756 0.3903 0.6791; 0.6767 0.3948 0.9230; 0.6717 0.6163 0.1143; 0.5840 0.6187 0.3643; 0.6702 0.6151 0.6100; 0.5881 0.6281 0.8596; 0.5772 0.8893 0.1722; 0.6712 0.8919 0.4217; 0.5745 0.8842 0.6700; 0.6742 0.8932 0.9255; 0.9193 0.1293 0.1083; 0.8412 0.1219 0.3649; 0.9105 0.1244 0.6150; 0.8272 0.1390 0.8577; 0.8277 0.3616 0.1797; 0.9273 0.3520 0.4268; 0.8268 0.3597 0.6703; 0.9250 0.3624 0.9224; 0.9229 0.6369 0.1060; 0.8350 0.6224 0.3597; 0.9146 0.6319 0.6152; 0.8397 0.6337 0.8637; 0.8254 0.8583 0.1762; 0.9234 0.8555 0.4240; 0.8248 0.8600 0.6717; 0.9238 0.8707 0.9232"}}, "notes_on_the_results": {"doubts": ["On the route with the layers changing roles none of HSE06's inner points lies above the start, so it's given no barrier.", "In LDA the band with the layers changing roles settled on another way than in r²SCAN+rVV10, so its top (29.4 meV per formula unit) isn't counted as this route's barrier."]}, "run_times": ["tighter r²SCAN+rVV10 relaxations of the phases in our DFT code, 15 runs (96 atoms): 47 to 272 s each on 8 vCPUs (AMD EPYC, Intel Xeon).", "one route's r²SCAN+rVV10 relaxations and elastic bands in our DFT code, with starts and steps from PET-MAD, 3 runs (96 atoms): 536 to 2,177 s each on 8 vCPUs (AMD EPYC, Intel Xeon).", "a search for paths with PET-MAD, and its r²SCAN+rVV10 saddles in our DFT code, 2 runs (96 atoms): 1,030 to 1,284 s each on 16 vCPUs (Intel Xeon).", "r²SCAN+rVV10 single points in our DFT code, with a search for lower electronic states and Bader charges (96 atoms): 618 s on 16 vCPUs (AMD EPYC).", "the phases, bands and saddle relaxed again in r²SCAN, in our DFT code, with steps from PET-MAD (96 atoms): 1,590 s on 8 vCPUs (AMD EPYC).", "tighter r²SCAN relaxations of the phases in our DFT code (96 atoms): 469 s on 8 vCPUs (AMD EPYC).", "r²SCAN single points in our DFT code, with a search for lower electronic states (96 atoms): 682 s on 16 vCPUs (AMD EPYC 9755).", "the phases, bands and saddle relaxed again in PBEsol, in our DFT code, with steps from PET-MAD (96 atoms): 2,856 s on 8 vCPUs (Intel Xeon).", "tighter PBEsol relaxations of the phases in our DFT code (96 atoms): 256 s on 8 vCPUs (Intel Xeon).", "PBEsol single points in our DFT code, with a search for lower electronic states (96 atoms): 116 s on 16 vCPUs (AMD EPYC).", "the phases, bands and saddle relaxed again in LDA, in our DFT code, with steps from PET-MAD (96 atoms): 2,863 s on 8 vCPUs (Intel Xeon).", "tighter LDA relaxations of the phases in our DFT code (96 atoms): 316 s on 8 vCPUs (Intel Xeon).", "LDA single points in our DFT code, with a search for lower electronic states (96 atoms): 108 s on 16 vCPUs (Intel Xeon).", "HSE06 single points in our DFT code, with a search for lower electronic states (96 atoms): 3,457 s on 16 vCPUs (Intel Xeon).", "r²SCAN+rVV10 single points in our DFT code, with a search for lower electronic states and Berry phases (96 atoms): 1,395 s on 16 vCPUs (AMD EPYC).", "r²SCAN single points in our DFT code, with a search for lower electronic states and Berry phases (96 atoms): 1,079 s on 16 vCPUs (AMD EPYC).", "PBEsol single points in our DFT code, with a search for lower electronic states and Berry phases (96 atoms): 324 s on 16 vCPUs (AMD EPYC).", "LDA single points in our DFT code, with a search for lower electronic states and Berry phases (96 atoms): 378 s on 16 vCPUs (Intel Xeon).", "r²SCAN+rVV10 single points in our DFT code, with a search for lower electronic states, 2 runs (96 atoms): 145 to 260 s each on 16 vCPUs (Intel Xeon 6975P-C, Intel Xeon Platinum 8488C).", "HSE06 single points in our DFT code, with a search for lower electronic states (96 atoms): 75 s on one H100."]}